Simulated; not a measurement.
{"formula": "Ba3SrSi8O8N8", "space_group": "P1", "property": "piezoelectric response", "method": {"name": "r²SCAN, from the Berry phases and stresses of strained cells, the Born charges and the vibrations at Γ, at 0 K", "program": "dft", "known_error": "In our tests of r²SCAN on three crystals like wurtzite, d₃₃ was 2 to 20% from the measured one, and a soft crystal's coefficients, or those whose electrons' and atoms' parts largely cancel, can be much further off."}, "notes": ["The coefficients are the independent ones of one domain, in Voigt's notation, with x along a and y in the plane of a and b. e is for a held strain, and d for a free crystal. Both change sign in the inverted crystal.", "The remaining notes are on the crystal's structure and ground state.", "The gap in r²SCAN is typically 20 to 30% too narrow, by our tests."], "caution": "Some of these results are doubtful; see the notes after them.", "values": {"largest_longitudinal_e_C_per_m2": 0.52, "largest_longitudinal_d_pC_per_N": null, "largest_shear_d_pC_per_N": null, "size_of_hydrostatic_d_pC_per_N": null, "largest_longitudinal_g_mV_m_per_N": null, "largest_thickness_coupling_k2_percent": null, "largest_shear_thickness_coupling_k2_percent": null, "largest_clamped_film_e31f_C_per_m2": 0.64, "largest_harvesting_figure_GPa": null, "e_C_per_m2": {"e11": -0.32, "e12": -0.23, "e13": 0.02, "e14": 0.04, "e15": -0.36, "e16": 0.1, "e21": 0.02, "e22": 0.12, "e23": 0.01, "e24": 0.08, "e25": -0.06, "e26": -0.03, "e31": -0.02, "e32": 0.13, "e33": -0.04, "e34": 0.05, "e35": -0.04, "e36": 0.0}, "d_pC_per_N": null}, "structure": {"cell": {"a": 4.805, "b": 5.502, "c": 14.326, "alpha": 88.92, "beta": 89.24, "gamma": 90.03}, "sites": [["Ba", "1a", 0, 0, 0], ["Ba", "1a", 0.0043, 0.5052, 0.4449], ["Ba", "1a", 0.5022, 0.9864, 0.4973], ["Sr", "1a", 0.4815, 0.4734, 0.9388], ["Si", "1a", 0.4417, 0.9837, 0.7758], ["Si", "1a", 0.4461, 0.4908, 0.672], ["Si", "1a", 0.4679, 0.2013, 0.1717], ["Si", "1a", 0.4668, 0.6947, 0.2652], ["Si", "1a", 0.9642, 0.9992, 0.2714], ["Si", "1a", 0.9709, 0.5023, 0.1678], ["Si", "1a", 0.9436, 0.2961, 0.7708], ["Si", "1a", 0.9473, 0.7995, 0.6767], ["O", "1a", 0.0059, 0.0434, 0.3813], ["O", "1a", -0.0123, 0.3685, 0.878], ["O", "1a", 0, 0.8746, 0.5687], ["O", "1a", 0.0348, 0.5503, 0.0585], ["O", "1a", 0.508, 0.1465, 0.0623], ["O", "1a", 0.508, 0.6224, 0.3739], ["O", "1a", 0.4889, 0.913, 0.8842], ["O", "1a", 0.5048, 0.4409, 0.563], ["N", "1a", 0.1136, 0.7202, 0.2409], ["N", "1a", 0.0909, 0.0127, 0.7499], ["N", "1a", 0.1162, 0.2221, 0.1998], ["N", "1a", 0.0933, 0.5143, 0.6971], ["N", "1a", 0.5877, 0.2713, 0.7485], ["N", "1a", 0.5914, 0.7731, 0.7002], ["N", "1a", 0.6164, 0.9776, 0.242], ["N", "1a", 0.619, 0.4806, 0.1941]], "relaxed_in": "r²SCAN", "starting_structure": "a calculated one from the Materials Project"}, "ground_state": {"method": "r²SCAN", "program": "dft", "energy_above_hull_meV_per_atom": 3, "magnetic_order": "none"}, "notes_on_the_results": {"notes": ["Elastic constants, with the atoms free and no field: C₁₁ = 248, C₁₂ = 40.0, C₁₃ = 31.4, C₂₂ = 133, C₂₃ = 58.3, C₃₃ = 174, C₄₄ = 41.3, C₅₅ = 21.4 and C₆₆ = 105 GPa, among others.", "The longitudinal e is largest in size along (x, y, z) = (0.90, −0.14, 0.42), at −0.52 C/m². Of that, +0.16 comes from the electrons with the atoms held, and −0.68 from the atoms' shifts, to which the vibration at 94 cm⁻¹ (38% Ba, 27% Si and 16% N, by kinetic energy) gives −0.35.", "The coupling k² of a plate's longitudinal thickness vibration is too unsure to count as a result, since a strain or a vibration is so soft that a small error in its stiffness would change it by more than a quarter. A shear thickness vibration's k² is too unsure to count as a result, since a small error in the forces would change it by more than a quarter.", "In a film that its substrate holds in the plane, the transverse coefficient e₃₁,f, which is the charge on its faces for a stretch in the plane, is up to 0.64 C/m² in size, with the film's normal along (x, y, z) = (−0.88, −0.36, 0.30). With that normal, e₃₁,f is +0.64 C/m² for a stretch along (x, y, z) = (0.46, −0.58, 0.67), against +0.19 for one across that. Of the +0.64, +0.01 comes from the electrons with the atoms held, and +0.63 from the atoms' shifts, to which the vibration at 42 cm⁻¹ (42% Ba, 24% Si, 15% N and 10% Sr, by kinetic energy) gives +0.37. Its square over the permittivity is too unsure to count as a result, since a small error in the forces would change that by more than a quarter.", "The strain coefficients d are too unsure to count one by one, since together they would change by more than a quarter with C₁₁, C₂₂, … C₆₆ each 1 GPa stiffer and the vibrations stiffer by their likely error. Most of that change comes from the vibrations, the lowest of which is at 42 cm⁻¹. So stiffened, the largest longitudinal d would be 6.2 pC/N, a plate's largest voltage coefficient g would be 57.9 mV m/N and the largest shear coefficient would be 13.4 pC/N. The hydrostatic coefficient is too unsure to count as a result, since a small error in the forces would change it by more than a quarter.", "Those oversensitive figures came out as follows: the longitudinal k² 1.4%, the shear k² 6.0%, e₃₁,f²/ε 3.8 GPa, the largest longitudinal d 9.2 pC/N, a plate's largest g 81.7 mV m/N, the largest shear coefficient 20.1 pC/N and the hydrostatic coefficient 4.4 pC/N."]}, "run_times": {"this_property": ["r²SCAN DFPT Γ-point phonons, permittivity and Born charges with their ground state (28 atoms, 24 k-points, further k-points of its own for the field's response): 2.3 min on 16 vCPUs (Intel Xeon).", "r²SCAN single point with Berry-phase polarisation, 13 runs (28 atoms, 50 k-points): 14 to 36 s each on 16 vCPUs (Intel Xeon), summing to 4.9 min.", "Together these used 1.9 vCPU-hours."]}}